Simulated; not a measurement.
{"formula": "La2CdCoO6", "space_group": "R-3", "property": "Bader charges", "method": {"name": "r²SCAN+U (U = 2.3 eV on Co), with Bader's analysis of the density", "program": "our DFT code", "known_error": "In our tests on over 100 crystals, our DFT code's and VASP's mean charges of an element differed by 0.01 e in the median, and by about 0.3 e at most, in perchlorates, where our DFT code's match a calculation with all the electrons."}, "notes": ["A Bader charge is not an oxidation state: in a salt it's usually smaller, and in an alloy it also counts how the atoms share the space.", "Our own script averages the atoms' charges, and gives any maximum of the density on a bond between two like atoms of a non-metal or metalloid to those atoms.", "The remaining notes are on the crystal's structure and ground state.", "In our tests on oxides, the gap in r²SCAN with a U missed measured ones by 0.5 eV on average, and was about as often too wide as too narrow.", "r²SCAN+U can choose the wrong magnetic order, or give one to a crystal that really has none."], "structure": {"cell": {"a": 5.752, "c": 13.309}, "sites": [["La", "6c", 0, 0, 0.2561], ["Cd", "3a", 0, 0, 0], ["Co", "3b", 0, 0, 0.5], ["O", "18f", 0.0384, 0.4334, 0.2477]], "relaxed_in": "r²SCAN+U (U = 2.3 eV on Co)", "starting_structure": "a calculated one from the Alexandria database"}, "values": {"mean_charges_e": {"La": 2.15, "Cd": 1.3, "Co": 1.68, "O": -1.21}, "mean_basin_volumes_Å3": {"La": 18.0, "Cd": 12.7, "Co": 6.6, "O": 11.9}}, "ground_state": {"method": "r²SCAN+U", "program": "our DFT code", "energy_above_hull_meV_per_atom": 46, "magnetic_order": "antiferromagnetic"}, "run_times": {"this_property": ["Our DFT code, r²SCAN+U single point with Bader charges (20 atoms, 200 k-points, spin-polarised): 38 s on 16 vCPUs (Intel Xeon)."]}}